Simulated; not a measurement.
{"material": "amorphous In₆₁Sn₃₉ oxide", "family": "amorphous oxide semiconductors", "design": {"base": "Sn", "second": "In", "second_percent": 61, "third": null, "third_percent": 0, "fourth": null, "fourth_percent": 0}, "nominal_atomic_percent": {"In": 22.63, "O": 62.89, "Sn": 14.47}, "method": "One cell of this glass, which learned potentials quenched from the melt and DFT then relaxed. One cell's values scatter about the glass's. Springs kept the hot anions from pairing. So fast a quench leaves more disorder than a real glass has, and the composition may really crystallise or unmix. VASP then calculated the cells in r²SCAN+rVV10 at one k-point, without spin. A cell counts as relaxed if no force is over 0.15 eV/Å. A learned potential proposes how the ions follow a strain or a field, and directions in which it slides are pinned. That can leave one cell's modulus a fifth too high. The moduli are Voigt's averages, an upper bound. Neighbours are counted within 1.32 times the cation's usual distance to its three nearest anions, and their means are over the cations. The mean bond length averages each kind of bond's median. The formation energy is from the elements' crystals and molecules, whose runs had their own cutoff and k-meshes, with no correction. The electrons' responses are plain r²SCAN's. The spectrum is of independent electrons on a finer mesh, with the empty bands raised by HSE06's shift. Tauc's line is fitted where α is 30,000 to 200,000 per cm, and no gap is given where it ends well below the cells' lowest transitions. The index is at 633 nm, from ε∞ in a finite field, with that spectrum's dispersion.", "check_against_measurements": {"summary": "Against measurements on dense films and bulk glasses of oxides and oxynitrides, this method's mean error, and its root-mean-square error in a change, were: density 1% low and 5% (45 cases); Young's modulus 18% low and 21% (29 cases); index 1% high and 3% (34 cases); dielectric constant κ 3% low and 37% (76 cases); Tauc gap 13% low and 23% (31 cases, and 1 with no value). Over amorphous materials of all sorts, they were 1% high and 2% for 50 bond lengths, and 1% high and 13% for 53 coordination numbers. No formation energy or thermal conductivity was compared.", "properties": {"density": {"bar": "met", "least_change_taken_as_resolved": "12%"}, "Young's modulus": {"bar": "missed, with an error in a change of 21% (23% among films), against a bar of 11% and 64% for predicting no change", "least_change_taken_as_resolved": "26%"}, "refractive index": {"bar": "missed, with an error in a change of 4.1% among films, against a bar of 3.5% and 19% for predicting no change", "least_change_taken_as_resolved": "7%"}, "dielectric constant κ": {"bar": "missed, with an error in a change of 37% (45% among films), against a bar of 15% and 90% for predicting no change", "least_change_taken_as_resolved": "57%"}, "mean bond length": {"bar": "missed, with an error in a change of 2.7% among films, against a bar of 2% and 22% for predicting no change", "least_change_taken_as_resolved": "4%"}, "mean coordination number": {"bar": "missed, with an error in a change of 13% (15% among films), against a bar of 10% and 69% for predicting no change", "least_change_taken_as_resolved": "17%"}}}, "atoms_in_the_cell": {"In": 22, "O": 61, "Sn": 14}, "density_g_per_cm3": 6.883, "youngs_modulus_gpa": 110.476, "mean_coordination": 5.778, "mean_bond_length_angstrom": 2.122, "formation_energy_ev_per_atom": -1.78, "bulk_modulus_gpa": 104.755, "shear_modulus_gpa": 41.713, "failures": [], "structure_from_the_learned_potential": {"cubic_cell_side_angstrom": 10.777, "positions_angstrom": {"In": [[1.529, 1.35, 6.299], [0.19, 6.46, 10.142], [5.419, 6.507, 5.241], [0.351, 4.555, 2.283], [3.097, 4.295, 3.863], [6.651, 0.192, 0.803], [1.742, 7.618, 2.049], [8.894, 1.561, 3.852], [3.447, 2.469, 0.988], [9.807, 9.765, 5.538], [7.413, 2.923, 8.62], [8.766, 3.382, 0.734], [5.195, 7.191, 1.908], [6.671, 9.681, 3.861], [6.653, 10.13, 6.9], [4.804, 8.266, 9.449], [4.413, 1.248, 4.455], [1.186, 1.34, 3.022], [10.233, 4.284, 6.828], [8.148, 6.505, 3.291], [0.568, 3.134, 9.377], [4.159, 0.901, 8.894]], "O": [[5.356, 2.613, 8.846], [2.432, 9.057, 0.633], [5.279, 9.996, 8.431], [10.036, 2.56, 2.368], [8.316, 10.022, 10.485], [10.534, 7.474, 1.201], [3.813, 5.187, 8.214], [0.843, 7.775, 6.749], [0.116, 9.152, 9.477], [5.706, 2.232, 5.815], [7.914, 10.752, 5.18], [1.274, 8.385, 4.074], [8.67, 9.179, 7.453], [1.724, 5.873, 3.251], [1.958, 3.295, 2.304], [2.195, 0.847, 1.232], [2.893, 7.843, 8.535], [2.526, 3.297, 10.056], [0.999, 5.433, 8.556], [10.709, 0.673, 4.563], [3.714, 8.308, 2.871], [7.083, 2.228, 0.92], [3.426, 1.865, 7.194], [4.582, 0.765, 0.23], [2.423, 10.159, 6.298], [6.616, 7.264, 8.908], [1.219, 5.297, 5.789], [5.439, 0.124, 2.663], [5.322, 9.05, 0.658], [5.035, 10.06, 5.245], [0.022, 10.671, 7.234], [8.089, 10.315, 2.415], [7.421, 4.372, 10.124], [0.913, 2.936, 7.34], [7.074, 5.409, 4.708], [7.2, 2.776, 3.529], [2.286, 10.737, 9.13], [2.118, 6.162, 0.382], [2.446, 2.255, 4.643], [9.038, 2.968, 5.586], [2.895, 10.676, 3.515], [4.761, 3.988, 0.554], [3.561, 7.336, 5.776], [6.365, 7.684, 3.571], [7.784, 0.87, 8.149], [10.491, 4.467, 0.287], [10.56, 1.144, 9.966], [9.362, 6.14, 6.405], [7.771, 7.568, 1.269], [9.397, 8.087, 4.368], [4.186, 4.702, 5.621], [4.879, 5.383, 2.969], [6.619, 4.311, 7.182], [4.482, 2.711, 2.914], [5.032, 6.488, 10.708], [7.56, 5.05, 1.751], [6.674, 7.911, 6.306], [10.771, 10.239, 1.652], [9.406, 3.47, 8.619], [9.039, 6.746, 9.365], [9.907, 5.508, 3.665]], "Sn": [[8.131, 7.217, 7.537], [0.2, 6.803, 4.861], [3.812, 10.132, 1.669], [3.102, 9.045, 4.776], [9.38, 10.626, 8.817], [3.514, 5.098, 10.22], [1.54, 9.291, 7.903], [6.031, 3.759, 2.139], [1.08, 10.496, 10.766], [4.618, 3.487, 7.176], [7.178, 3.58, 5.381], [7.375, 6.269, 10.499], [9.22, 9.057, 1.27], [2.321, 6.283, 7.217]]}}, "structure_relaxed_by_dft": {"cubic_cell_side_angstrom": 10.76, "positions_angstrom": {"In": [[1.517, 1.347, 6.287], [0.191, 6.481, 10.11], [5.41, 6.496, 5.222], [0.351, 4.563, 2.264], [3.084, 4.292, 3.857], [6.64, 0.194, 0.799], [1.742, 7.61, 2.05], [8.877, 1.532, 3.823], [3.445, 2.463, 0.984], [9.796, 9.742, 5.528], [7.393, 2.92, 8.618], [8.755, 3.378, 0.72], [5.194, 7.18, 1.904], [6.657, 9.663, 3.865], [6.634, 10.114, 6.892], [4.787, 8.256, 9.437], [4.395, 1.256, 4.478], [1.178, 1.355, 3.015], [10.237, 4.263, 6.81], [8.142, 6.488, 3.289], [0.561, 3.131, 9.376], [4.141, 0.905, 8.871]], "O": [[5.336, 2.617, 8.841], [2.432, 9.043, 0.629], [5.252, 9.977, 8.408], [10.023, 2.556, 2.355], [8.306, 9.995, 10.476], [10.512, 7.456, 1.215], [3.816, 5.178, 8.2], [0.833, 7.762, 6.732], [0.119, 9.109, 9.471], [5.722, 2.237, 5.812], [7.902, 10.733, 5.184], [1.266, 8.38, 4.074], [8.655, 9.152, 7.444], [1.725, 5.873, 3.245], [1.956, 3.305, 2.278], [2.185, 0.85, 1.225], [2.884, 7.83, 8.519], [2.529, 3.284, 10.025], [1.007, 5.433, 8.537], [10.693, 0.662, 4.555], [3.712, 8.299, 2.872], [7.075, 2.223, 0.919], [3.449, 1.839, 7.13], [4.574, 0.763, 0.222], [2.408, 10.138, 6.292], [6.592, 7.254, 8.882], [1.231, 5.282, 5.77], [5.437, 0.124, 2.661], [5.318, 9.037, 0.657], [5.019, 10.044, 5.249], [0.012, 10.655, 7.231], [8.086, 10.312, 2.426], [7.387, 4.368, 10.111], [0.935, 2.929, 7.35], [7.063, 5.389, 4.691], [7.193, 2.763, 3.531], [2.275, 10.724, 9.112], [2.115, 6.162, 0.378], [2.416, 2.273, 4.631], [9.055, 2.944, 5.57], [2.886, 10.669, 3.511], [4.756, 3.989, 0.564], [3.552, 7.323, 5.77], [6.357, 7.669, 3.566], [7.753, 0.863, 8.147], [10.475, 4.476, 0.273], [10.531, 1.133, 9.956], [9.354, 6.121, 6.388], [7.75, 7.553, 1.261], [9.373, 8.077, 4.336], [4.172, 4.704, 5.617], [4.867, 5.379, 2.972], [6.624, 4.323, 7.176], [4.475, 2.702, 2.923], [5.019, 6.476, 10.692], [7.564, 5.031, 1.757], [6.654, 7.901, 6.284], [10.759, 10.223, 1.661], [9.386, 3.461, 8.605], [9.021, 6.726, 9.34], [9.898, 5.485, 3.668]], "Sn": [[8.109, 7.193, 7.511], [0.198, 6.79, 4.855], [3.808, 10.122, 1.67], [3.097, 9.035, 4.772], [9.354, 10.602, 8.803], [3.508, 5.089, 10.203], [1.528, 9.271, 7.891], [6.024, 3.75, 2.148], [1.075, 10.476, 10.75], [4.62, 3.484, 7.161], [7.2, 3.574, 5.382], [7.359, 6.264, 10.469], [9.204, 9.041, 1.294], [2.327, 6.267, 7.197]]}}, "run_times": ["melt and quench on the learned potential PET-MAD-S 1.6 (with VASP's single points, to correct its pressure), 6 runs (97 atoms): 2,542 to 6,738 s each on 16 vCPUs (AMD EPYC, Intel Xeon).", "r²SCAN+rVV10 relaxation in VASP, 6 runs (97 atoms): 563 to 2,269 s each on 16 vCPUs (AMD EPYC).", "r²SCAN response to a field in VASP, 4 runs (97 atoms): 1,902 to 3,291 s each on 16 vCPUs (AMD EPYC, Intel Xeon).", "r²SCAN+rVV10 force constants in VASP, 4 runs (97 atoms): 699 to 1,350 s each on 16 vCPUs (AMD EPYC, Intel Xeon).", "r²SCAN+rVV10 elastic constants in VASP, 6 runs (97 atoms): 1,122 to 2,134 s each on 16 vCPUs (AMD EPYC, Intel Xeon).", "HSE06 levels in VASP, 4 runs (97 atoms): 196 to 470 s each on 16 vCPUs (AMD EPYC, Intel Xeon).", "r²SCAN optical spectrum in VASP, 4 runs (97 atoms): 1,245 to 1,926 s each on 16 vCPUs (AMD EPYC, Intel Xeon)."]}